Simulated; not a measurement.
{"material": "amorphous Zr₀.₉Hf₀.₁O₂ on Si", "family": "amorphous insulators on silicon, germanium and other cubic channels", "design": {"channel": "Si", "host": "Zr", "guest": "Hf", "share": 0.1, "nitrogen": 0}, "what": "one periodic stack of amorphous Zr₀.₉Hf₀.₁O₂ and Si(001), with two interfaces", "formula": "Hf4Zr33O90Si88", "method": "A stack is periodic, with two abrupt interfaces on Si(001), and has no native oxide, interlayer, hydrogen or fixed charge. The insulator has just enough extra anions to take the electrons of the faces' cut bonds. The insulator was melted and quenched between the faces by the learned potential PET-MAD, with every mass set to 25 u, under restraints that keep the channel whole, its back bonds free of anions, the anions apart and the film unpolarised. Then r²SCAN relaxed it for up to about eight steps at one k-point, with the channel's inner planes held, and lined up the two sides by the potentials at their atoms. The insulator's edges are medians over 6 cells of the glass alone, which PET-MAD quenched and r²SCAN relaxed. They are from PBE0 with 1/ε∞ of exact exchange, in one snapshot of PET-MAD's zero-point and 300 K vibrations. The channel's edges are HSE06's at r²SCAN's lattice, with the valence edge raised as spin–orbit coupling raises r²SCAN's. The code is our DFT code, but for the channel's lattice and spin–orbit shift and the glass's ε∞, which are VASP's.", "check_against_measurements": {"summary": "This method failed its check, against internal photoemission from one group on 12 channels and photoemission from seven groups on silicon. Between channels, a change in the insulator's conduction edge over the channel's valence edge was 0.68 eV off (root mean square), where 0.5 was allowed and predicting no change gives 0.70. A change of insulator was 0.69 eV off for electrons, against 0.64, and 0.87 for holes, against 0.92. Without silica, both were about twice as far off as predicting no change. Against internal photoemission, the conduction edges of insulators other than silica lay 0.5 eV too low on silicon, on average, and 0.5 eV too high on germanium. Barriers for holes were 0.7 eV too high on average, and Al₂O₃'s and HfO₂'s on silicon 0.9 to 2.3 eV too high. Nine of the alloy channels weren't compared, SiGe among them. The channel's gap, which the barrier for electrons subtracts, is unchecked, as are the density, the permittivity and the bonds.", "properties": {}}, "caveats": ["The potential feels no long-range field, and it sets where the ions near the interface end up, and so the interface's dipole. Melting eight pairs again in r²SCAN moved their mean barriers by up to 0.7 eV, and the standard errors leave that out.", "A stack has a gap if r²SCAN gives it over 0.3 eV at its one k-point. The others are averaged in, and the mean is unsound if they are the majority.", "By our own rule, a cell is partly crystallised if its cations' strongest Bragg peak is over half a perfect crystal's. Glassy ones have 0.15 to 0.4 of it, and some lie between.", "The hybrid's gaps of these glasses can miss those of real films by about 2 eV either way. Silica's is 9.9 eV against a measured 8.9 (Afanas'ev and Stesmans, 2000)."], "why_null": "On silicon, melts by this potential put the conduction edges of Al₂O₃, AlN and ZrO₂ 0.9 to 1.7 eV below those from internal photoemission, so such melts' barriers are left null where the cations are mostly Al or mostly Zr.", "against_photoemission": "This very pair wasn't compared. In the check's ZrO₂ on Si, the insulator's conduction edge over the channel's valence edge is 0.57 eV below the median of 3 series of measurements (whose values span 1.0 eV), and the barrier for holes is 0.30 eV above the median of 3 series of measurements (whose values span 0.6 eV). This design may miss by another amount.", "this_stack": {"electron_barrier_ev": null, "hole_barrier_ev": null, "r2scan_gap_at_one_k_point_ev": 1.213}, "mean_of_all_stacks": {"electron_barrier_ev": null, "hole_barrier_ev": null, "percent_with_a_gap": 100.0}, "partly_crystallised": false, "strongest_bragg_peak_of_the_cations": 0.257, "mean_atom_of_the_channel_faces": {"bonds_to_insulator_anions": 2.0, "bonds_to_insulator_cations": 0.0, "bonds_along_the_face": 0.0, "share_with_under_four_bonds": 0.0}, "largest_force_left_ev_angstrom": 0.111, "quench_ps": 13.8, "structure_from_learned_potential": {"lattice_angstrom": [[10.88, 0.0, 0.0], [0.0, 10.88, 0.0], [0.0, 0.0, 29.872]], "sites_fractional": [["Si", 0.9824, 0.969, 0.4516], ["Si", 0.274, 0.2667, 0.4569], ["Si", 0.9773, 0.4804, 0.453], ["Si", 0.2763, 0.7782, 0.4593], ["Si", 0.4999, 0.971, 0.4566], ["Si", 0.7713, 0.2729, 0.4583], ["Si", 0.485, 0.47, 0.4546], ["Si", 0.7718, 0.7667, 0.4554], ["Si", 0.1272, 0.372, 0.4116], ["Si", 0.3838, 0.1203, 0.4136], ["Si", 0.1287, 0.8659, 0.4088], ["Si", 0.3763, 0.6241, 0.4145], ["Si", 0.6283, 0.3696, 0.4092], ["Si", 0.8736, 0.1229, 0.4126], ["Si", 0.6299, 0.8675, 0.4074], ["Si", 0.8721, 0.6217, 0.4089], ["Si", 0.0003, 0.2472, 0.3658], ["Si", 0.2518, 0.0013, 0.3658], ["Si", 0.9999, 0.7457, 0.3638], ["Si", 0.2501, 0.5022, 0.3663], ["Si", 0.5, 0.2464, 0.3648], ["Si", 0.7497, 0.002, 0.3645], ["Si", 0.4983, 0.7445, 0.3648], ["Si", 0.7466, 0.4996, 0.3637], ["Si", 0.125, 0.125, 0.3187], ["Si", 0.375, 0.375, 0.3187], ["Si", 0.125, 0.625, 0.3187], ["Si", 0.375, 0.875, 0.3187], ["Si", 0.625, 0.125, 0.3187], ["Si", 0.875, 0.375, 0.3187], ["Si", 0.625, 0.625, 0.3187], ["Si", 0.875, 0.875, 0.3187], ["Si", 0.0, 0.0, 0.2732], ["Si", 0.25, 0.25, 0.2732], ["Si", 0.0, 0.5, 0.2732], ["Si", 0.25, 0.75, 0.2732], ["Si", 0.5, 0.0, 0.2732], ["Si", 0.75, 0.25, 0.2732], ["Si", 0.5, 0.5, 0.2732], ["Si", 0.75, 0.75, 0.2732], ["Si", 0.125, 0.375, 0.2276], ["Si", 0.375, 0.125, 0.2276], ["Si", 0.125, 0.875, 0.2276], ["Si", 0.375, 0.625, 0.2276], ["Si", 0.625, 0.375, 0.2276], ["Si", 0.875, 0.125, 0.2276], ["Si", 0.625, 0.875, 0.2276], ["Si", 0.875, 0.625, 0.2276], ["Si", 0.0, 0.25, 0.1821], ["Si", 0.25, 0.0, 0.1821], ["Si", 0.0, 0.75, 0.1821], ["Si", 0.25, 0.5, 0.1821], ["Si", 0.5, 0.25, 0.1821], ["Si", 0.75, 0.0, 0.1821], ["Si", 0.5, 0.75, 0.1821], ["Si", 0.75, 0.5, 0.1821], ["Si", 0.125, 0.125, 0.1366], ["Si", 0.375, 0.375, 0.1366], ["Si", 0.125, 0.625, 0.1366], ["Si", 0.375, 0.875, 0.1366], ["Si", 0.625, 0.125, 0.1366], ["Si", 0.875, 0.375, 0.1366], ["Si", 0.625, 0.625, 0.1366], ["Si", 0.875, 0.875, 0.1366], ["Si", 0.0073, 0.9933, 0.0921], ["Si", 0.2478, 0.253, 0.0889], ["Si", 0.0044, 0.4971, 0.0895], ["Si", 0.2545, 0.7473, 0.0891], ["Si", 0.5003, 0.998, 0.0884], ["Si", 0.7521, 0.2468, 0.0904], ["Si", 0.5062, 0.494, 0.0903], ["Si", 0.7462, 0.7522, 0.0921], ["Si", 0.1276, 0.3793, 0.0386], ["Si", 0.3727, 0.1243, 0.0436], ["Si", 0.1353, 0.8771, 0.0432], ["Si", 0.3839, 0.6205, 0.0446], ["Si", 0.6317, 0.369, 0.0425], ["Si", 0.8779, 0.114, 0.0486], ["Si", 0.6278, 0.872, 0.0421], ["Si", 0.8731, 0.6266, 0.0495], ["Si", 0.0116, 0.2204, 0.0023], ["Si", 0.2304, 0.0264, 0.9938], ["Si", 0.9839, 0.766, 0.006], ["Si", 0.2896, 0.4828, 0.994], ["Si", 0.4842, 0.261, 0.9986], ["Si", 0.7806, 0.9732, 0.999], ["Si", 0.5296, 0.7184, 0.9983], ["Si", 0.7433, 0.5178, 0.0001], ["Zr", 0.5899, 0.5961, 0.5579], ["O", 0.0961, 0.7003, 0.6953], ["O", 0.035, 0.6832, 0.9649], ["O", 0.2324, 0.6721, 0.6056], ["O", 0.0443, 0.5102, 0.5938], ["O", 0.2604, 0.4973, 0.5378], ["O", 0.9985, 0.2013, 0.6629], ["O", 0.6675, 0.3327, 0.891], ["O", 0.2649, 0.2455, 0.8916], ["O", 0.6183, 0.2503, 0.786], ["O", 0.932, 0.2586, 0.7958], ["O", 0.0624, 0.0177, 0.4939], ["Zr", 0.4151, 0.6552, 0.8958], ["O", 0.8298, 0.1663, 0.8755], ["O", 0.7455, 0.5311, 0.6616], ["Zr", 0.9369, 0.0809, 0.8263], ["Zr", 0.6607, 0.7023, 0.6598], ["Hf", 0.9438, 0.6045, 0.9161], ["O", 0.1574, 0.4581, 0.8293], ["Zr", 0.6495, 0.1323, 0.9061], ["O", 0.4786, 0.2211, 0.5533], ["O", 0.0976, 0.3862, 0.75], ["O", 0.8732, 0.4697, 0.859], ["O", 0.4581, 0.0876, 0.747], ["O", 0.2867, 0.8919, 0.7394], ["Hf", 0.8032, 0.1659, 0.6503], ["O", 0.7276, 0.7127, 0.7291], ["Zr", 0.9418, 0.8832, 0.6142], ["O", 0.762, 0.7181, 0.8106], ["O", 0.5376, 0.1927, 0.9546], ["O", 0.7102, 0.7312, 0.5033], ["O", 0.0128, 0.7653, 0.5746], ["Zr", 0.2159, 0.4169, 0.8917], ["Zr", 0.6544, 0.3017, 0.5657], ["O", 0.8584, 0.7581, 0.6612], ["O", 0.3852, 0.0951, 0.6641], ["Zr", 0.675, 0.3714, 0.7405], ["O", 0.6165, 0.8808, 0.6867], ["O", 0.7406, 0.4778, 0.5639], ["O", 0.8294, 0.472, 0.7523], ["Zr", 0.5548, 0.0541, 0.8058], ["O", 0.816, 0.4809, 0.9533], ["O", 0.5802, 0.9866, 0.5023], ["O", 0.4714, 0.7493, 0.9494], ["Zr", 0.9685, 0.4452, 0.8025], ["O", 0.4989, 0.645, 0.6225], ["O", 0.8873, 0.8712, 0.9879], ["Zr", 0.4463, 0.4958, 0.6608], ["O", 0.2271, 0.7503, 0.5097], ["O", 0.5078, 0.1778, 0.8568], ["O", 0.2906, 0.4229, 0.6279], ["Zr", 0.4409, 0.9287, 0.7035], ["O", 0.277, 0.9958, 0.9428], ["Hf", 0.3245, 0.8197, 0.8043], ["O", 0.8802, 0.3734, 0.4684], ["O", 0.2316, 0.2279, 0.5085], ["Zr", 0.5879, 0.6684, 0.7769], ["O", 0.3766, 0.8881, 0.467], ["Zr", 0.1571, 0.1163, 0.6461], ["Zr", 0.1748, 0.0694, 0.5413], ["Zr", 0.1065, 0.8703, 0.7256], ["O", 0.629, 0.9774, 0.8646], ["O", 0.3642, 0.3429, 0.7753], ["O", 0.5533, 0.7059, 0.8527], ["O", 0.383, 0.3653, 0.4696], ["Zr", 0.9066, 0.6282, 0.7143], ["O", 0.0368, 0.6689, 0.8657], ["Zr", 0.3798, 0.2308, 0.7212], ["O", 0.7041, 0.7214, 0.5922], ["O", 0.1355, 0.8313, 0.7967], ["O", 0.4085, 0.4707, 0.8692], ["O", 0.5987, 0.4851, 0.7927], ["Zr", 0.8703, 0.4744, 0.6137], ["O", 0.2986, 0.758, 0.8676], ["Zr", 0.0128, 0.2282, 0.7321], ["O", 0.5369, 0.6022, 0.7089], ["O", 0.2778, 0.5407, 0.942], ["O", 0.8324, 0.297, 0.6033], ["O", 0.6321, 0.6124, 0.9862], ["O", 0.9319, 0.8197, 0.7462], ["O", 0.7958, 0.2495, 0.7085], ["O", 0.5473, 0.5026, 0.5021], ["O", 0.6332, 0.1701, 0.6185], ["Zr", 0.4535, 0.0882, 0.5992], ["O", 0.0946, 0.0685, 0.8572], ["Hf", 0.7129, 0.807, 0.8652], ["O", 0.055, 0.0502, 0.5903], ["O", 0.5115, 0.4284, 0.591], ["Zr", 0.1539, 0.5575, 0.652], ["O", 0.3677, 0.9903, 0.8316], ["O", 0.023, 0.5564, 0.496], ["O", 0.5182, 0.3434, 0.6951], ["Zr", 0.2624, 0.0684, 0.8815], ["O", 0.0078, 0.6106, 0.774], ["O", 0.1005, 0.948, 0.6645], ["Zr", 0.7748, 0.9067, 0.7251], ["O", 0.8066, 0.958, 0.5789], ["O", 0.2597, 0.1902, 0.5941], ["Zr", 0.9716, 0.7611, 0.816], ["Zr", 0.2594, 0.49, 0.771], ["O", 0.5083, 0.8512, 0.7735], ["O", 0.7306, 0.0239, 0.9515], ["Zr", 0.1225, 0.6279, 0.5448], ["Zr", 0.3354, 0.3576, 0.5641], ["O", 0.8759, 0.8724, 0.4688], ["O", 0.8433, 0.9999, 0.6723], ["O", 0.3673, 0.84, 0.6549], ["O", 0.7135, 0.241, 0.5073], ["O", 0.72, 0.0133, 0.7746], ["O", 0.1204, 0.127, 0.985], ["O", 0.9231, 0.2483, 0.9602], ["O", 0.2887, 0.516, 0.7023], ["O", 0.5369, 0.9283, 0.5963], ["O", 0.8779, 0.9094, 0.8432], ["O", 0.8013, 0.7174, 0.9101], ["Zr", 0.3713, 0.7942, 0.5902], ["Zr", 0.6644, 0.8753, 0.5489], ["O", 0.3667, 0.6407, 0.7853], ["O", 0.3838, 0.367, 0.9834], ["O", 0.9825, 0.4968, 0.6734], ["O", 0.1993, 0.1899, 0.7098], ["O", 0.0121, 0.0546, 0.7582], ["Zr", 0.5435, 0.3591, 0.8422], ["Zr", 0.8605, 0.3368, 0.9074], ["O", 0.3123, 0.9676, 0.5685], ["O", 0.0432, 0.4275, 0.9144], ["O", 0.492, 0.7475, 0.5424]]}, "structure_after_r2scan": {"lattice_angstrom": [[10.88, 0.0, 0.0], [0.0, 10.88, 0.0], [0.0, 0.0, 29.872]], "sites_fractional": [["Si", 0.9782, 0.9726, 0.4507], ["Si", 0.2703, 0.2746, 0.4563], ["Si", 0.9734, 0.4854, 0.4524], ["Si", 0.2726, 0.7842, 0.459], ["Si", 0.4944, 0.9777, 0.4553], ["Si", 0.769, 0.2788, 0.458], ["Si", 0.4831, 0.4747, 0.4551], ["Si", 0.7663, 0.7731, 0.4553], ["Si", 0.1244, 0.3776, 0.4114], ["Si", 0.3794, 0.1261, 0.4137], ["Si", 0.1256, 0.8696, 0.4086], ["Si", 0.3747, 0.6286, 0.4155], ["Si", 0.6257, 0.374, 0.4095], ["Si", 0.8706, 0.1273, 0.4129], ["Si", 0.6264, 0.873, 0.4074], ["Si", 0.8671, 0.626, 0.4094], ["Si", 1.0, 0.2487, 0.3657], ["Si", 0.2516, 0.0024, 0.3655], ["Si", 0.9989, 0.7462, 0.3638], ["Si", 0.2512, 0.504, 0.3661], ["Si", 0.4999, 0.2481, 0.3647], ["Si", 0.7502, 0.0035, 0.3642], ["Si", 0.4984, 0.7459, 0.3648], ["Si", 0.7466, 0.5006, 0.3634], ["Si", 0.125, 0.125, 0.3187], ["Si", 0.375, 0.375, 0.3187], ["Si", 0.125, 0.625, 0.3187], ["Si", 0.375, 0.875, 0.3187], ["Si", 0.625, 0.125, 0.3187], ["Si", 0.875, 0.375, 0.3187], ["Si", 0.625, 0.625, 0.3187], ["Si", 0.875, 0.875, 0.3187], ["Si", 0.0, 0.0, 0.2732], ["Si", 0.25, 0.25, 0.2732], ["Si", 0.0, 0.5, 0.2732], ["Si", 0.25, 0.75, 0.2732], ["Si", 0.5, 0.0, 0.2732], ["Si", 0.75, 0.25, 0.2732], ["Si", 0.5, 0.5, 0.2732], ["Si", 0.75, 0.75, 0.2732], ["Si", 0.125, 0.375, 0.2276], ["Si", 0.375, 0.125, 0.2276], ["Si", 0.125, 0.875, 0.2276], ["Si", 0.375, 0.625, 0.2276], ["Si", 0.625, 0.375, 0.2276], ["Si", 0.875, 0.125, 0.2276], ["Si", 0.625, 0.875, 0.2276], ["Si", 0.875, 0.625, 0.2276], ["Si", 0.0, 0.25, 0.1821], ["Si", 0.25, 0.0, 0.1821], ["Si", 0.0, 0.75, 0.1821], ["Si", 0.25, 0.5, 0.1821], ["Si", 0.5, 0.25, 0.1821], ["Si", 0.75, 0.0, 0.1821], ["Si", 0.5, 0.75, 0.1821], ["Si", 0.75, 0.5, 0.1821], ["Si", 0.125, 0.125, 0.1366], ["Si", 0.375, 0.375, 0.1366], ["Si", 0.125, 0.625, 0.1366], ["Si", 0.375, 0.875, 0.1366], ["Si", 0.625, 0.125, 0.1366], ["Si", 0.875, 0.375, 0.1366], ["Si", 0.625, 0.625, 0.1366], ["Si", 0.875, 0.875, 0.1366], ["Si", 0.0065, 0.9944, 0.0917], ["Si", 0.2461, 0.2546, 0.0895], ["Si", 0.0023, 0.4993, 0.0897], ["Si", 0.2518, 0.7504, 0.0895], ["Si", 0.4984, 0.0, 0.089], ["Si", 0.7509, 0.2483, 0.0909], ["Si", 0.5046, 0.496, 0.0907], ["Si", 0.7452, 0.7533, 0.0923], ["Si", 0.1265, 0.3822, 0.0392], ["Si", 0.3704, 0.1269, 0.0444], ["Si", 0.1347, 0.8792, 0.0417], ["Si", 0.3809, 0.6242, 0.0457], ["Si", 0.6307, 0.3713, 0.043], ["Si", 0.8763, 0.1173, 0.0492], ["Si", 0.6256, 0.8756, 0.0429], ["Si", 0.8721, 0.6291, 0.049], ["Si", 0.0103, 0.2247, 0.0038], ["Si", 0.229, 0.0339, 0.9938], ["Si", 0.9802, 0.7705, 0.0056], ["Si", 0.288, 0.4863, 0.9958], ["Si", 0.4806, 0.2653, 0.0005], ["Si", 0.778, 0.9773, 0.0005], ["Si", 0.5251, 0.7234, 0.0002], ["Si", 0.7366, 0.5234, 0.0012], ["Zr", 0.5805, 0.6022, 0.559], ["O", 0.0828, 0.7131, 0.6951], ["O", 0.0255, 0.6912, 0.9624], ["O", 0.2237, 0.6835, 0.6044], ["O", 0.0352, 0.5226, 0.5933], ["O", 0.2495, 0.5091, 0.5376], ["O", 0.9798, 0.2138, 0.6647], ["O", 0.659, 0.331, 0.893], ["O", 0.2543, 0.2649, 0.8929], ["O", 0.5897, 0.2606, 0.7881], ["O", 0.9281, 0.2653, 0.7981], ["O", 0.0566, 0.0226, 0.4937], ["Zr", 0.4081, 0.667, 0.8978], ["O", 0.83, 0.1713, 0.878], ["O", 0.7487, 0.5479, 0.6613], ["Zr", 0.9443, 0.0904, 0.8303], ["Zr", 0.6567, 0.7124, 0.6583], ["Hf", 0.9269, 0.6131, 0.9161], ["O", 0.145, 0.4691, 0.829], ["Zr", 0.6434, 0.1364, 0.9087], ["O", 0.4675, 0.2308, 0.5527], ["O", 0.0827, 0.3961, 0.7498], ["O", 0.86, 0.4749, 0.8599], ["O", 0.4427, 0.0882, 0.7472], ["O", 0.2728, 0.8971, 0.7393], ["Hf", 0.7828, 0.1793, 0.6525], ["O", 0.7138, 0.72, 0.7289], ["Zr", 0.9316, 0.8983, 0.6147], ["O", 0.7524, 0.7305, 0.8112], ["O", 0.5291, 0.1926, 0.9563], ["O", 0.7016, 0.7409, 0.5035], ["O", 0.0045, 0.7796, 0.576], ["Zr", 0.2041, 0.4339, 0.8923], ["Zr", 0.6441, 0.3101, 0.5642], ["O", 0.8468, 0.7766, 0.6624], ["O", 0.3685, 0.0983, 0.6641], ["Zr", 0.6475, 0.3941, 0.7415], ["O", 0.6041, 0.8868, 0.6853], ["O", 0.7319, 0.4867, 0.5659], ["O", 0.8132, 0.4794, 0.7528], ["Zr", 0.5401, 0.072, 0.8062], ["O", 0.8046, 0.4874, 0.9531], ["O", 0.5737, 0.9952, 0.5014], ["O", 0.4665, 0.759, 0.9512], ["Zr", 0.9531, 0.4548, 0.8031], ["O", 0.4953, 0.6491, 0.6276], ["O", 0.8843, 0.8765, 0.9879], ["Zr", 0.4347, 0.4967, 0.6615], ["O", 0.2211, 0.7607, 0.5099], ["O", 0.483, 0.1838, 0.8612], ["O", 0.2792, 0.4334, 0.6277], ["Zr", 0.428, 0.9307, 0.7037], ["O", 0.2809, 0.0106, 0.9424], ["Hf", 0.3135, 0.8233, 0.8044], ["O", 0.8787, 0.3776, 0.4696], ["O", 0.2233, 0.2386, 0.5081], ["Zr", 0.5816, 0.6726, 0.7794], ["O", 0.3734, 0.8934, 0.4674], ["Zr", 0.1396, 0.1303, 0.6457], ["Zr", 0.1623, 0.0824, 0.5408], ["Zr", 0.0928, 0.8829, 0.726], ["O", 0.6197, 0.9908, 0.8647], ["O", 0.3475, 0.3502, 0.7731], ["O", 0.5436, 0.7227, 0.8533], ["O", 0.3788, 0.3723, 0.4708], ["Zr", 0.8948, 0.6361, 0.7133], ["O", 0.0196, 0.6721, 0.8646], ["Zr", 0.3658, 0.2313, 0.7209], ["O", 0.6943, 0.7321, 0.5921], ["O", 0.1248, 0.8359, 0.7968], ["O", 0.3999, 0.484, 0.8714], ["O", 0.5948, 0.4927, 0.8011], ["Zr", 0.8658, 0.4781, 0.6138], ["O", 0.2887, 0.7636, 0.8683], ["Zr", 0.0025, 0.2363, 0.7334], ["O", 0.5459, 0.5626, 0.7172], ["O", 0.2709, 0.548, 0.9445], ["O", 0.8185, 0.3024, 0.6036], ["O", 0.6257, 0.6167, 0.9864], ["O", 0.9189, 0.8294, 0.7467], ["O", 0.7615, 0.2664, 0.7084], ["O", 0.5454, 0.5048, 0.5034], ["O", 0.6177, 0.1789, 0.6178], ["Zr", 0.4419, 0.1008, 0.5997], ["O", 0.1062, 0.0795, 0.8574], ["Hf", 0.7036, 0.8216, 0.8656], ["O", 0.0407, 0.0653, 0.5903], ["O", 0.4994, 0.4378, 0.591], ["Zr", 0.1455, 0.573, 0.6518], ["O", 0.3653, 0.993, 0.8302], ["O", 0.0165, 0.5651, 0.4954], ["O", 0.4979, 0.3371, 0.692], ["Zr", 0.2771, 0.0883, 0.8821], ["O", 0.9922, 0.6186, 0.7735], ["O", 0.0852, 0.9618, 0.6649], ["Zr", 0.7604, 0.9139, 0.7252], ["O", 0.7935, 0.9682, 0.5798], ["O", 0.2461, 0.2039, 0.5945], ["Zr", 0.9601, 0.77, 0.8156], ["Zr", 0.2449, 0.4975, 0.7704], ["O", 0.4912, 0.8413, 0.7692], ["O", 0.7263, 0.0285, 0.9528], ["Zr", 0.1115, 0.6408, 0.544], ["Zr", 0.3232, 0.3685, 0.5629], ["O", 0.8732, 0.8756, 0.4692], ["O", 0.8286, 0.0155, 0.6749], ["O", 0.3567, 0.8432, 0.6546], ["O", 0.7092, 0.248, 0.5073], ["O", 0.6966, 0.0165, 0.7742], ["O", 0.1165, 0.1311, 0.9845], ["O", 0.9184, 0.257, 0.9626], ["O", 0.28, 0.5345, 0.7017], ["O", 0.5221, 0.9395, 0.5947], ["O", 0.8729, 0.9208, 0.8439], ["O", 0.7863, 0.7283, 0.9106], ["Zr", 0.3578, 0.8084, 0.589], ["Zr", 0.6539, 0.8851, 0.5483], ["O", 0.3533, 0.6435, 0.787], ["O", 0.3845, 0.3737, 0.9839], ["O", 0.9773, 0.5062, 0.6735], ["O", 0.1836, 0.199, 0.7097], ["O", 0.0063, 0.0625, 0.7602], ["Zr", 0.5305, 0.3658, 0.8468], ["Zr", 0.8557, 0.3419, 0.9093], ["O", 0.2966, 0.9794, 0.5689], ["O", 0.0314, 0.4371, 0.9149], ["O", 0.4813, 0.7515, 0.544]]}, "definitions": "The barrier for holes is the channel's valence edge less the insulator's, and that for electrons is the insulator's conduction edge less the channel's. By our own rule, the glass's valence edge passes over one filled level for every 20 anions, which in oxides usually puts it 0.2 to 0.7 eV under the highest, and with nitrogen can put it further. Its conduction edge passes over up to as many empty levels that are spread over fewer than ten atoms.", "run_times": ["r²SCAN and HSE06 on the channel's crystal in our DFT code (8 atoms): 26 s on 16 vCPUs (Intel Xeon).", "melt, quench and vibrations of the glass with PET-MAD, 6 runs (99 atoms): 2,124 to 2,845 s each on 4 vCPUs (AMD EPYC).", "r²SCAN relaxation of the glass in our DFT code, 6 runs (99 atoms): 138 to 307 s each on 16 vCPUs (AMD EPYC).", "levels of the glass in our DFT code, once with HSE06 and twice with dielectric-dependent PBE0, 6 runs (99 atoms): 221 to 571 s each on 16 vCPUs (AMD EPYC, Intel Xeon).", "melt and quench of the insulator on the channel with PET-MAD, 10 runs (215 atoms): 540 to 1,748 s each on 16 vCPUs (AMD EPYC, Intel Xeon).", "r²SCAN relaxation of the stack in our DFT code, 10 runs (215 atoms): 128 to 600 s each on 16 vCPUs (AMD EPYC, Intel Xeon)."]}